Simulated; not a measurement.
{"series": "Scattering at the faces of W (bcc), with a thin quenched layer of SiO2", "what_changes": "the face", "about": "These values are gathered from the members' own records, and the series may have further members that aren't given here. A pair of members is compared in the methods that have both. The methods disagree on it if two put it in opposite orders, each by more than any stated margin, and it's otherwise too close to tell if one is within that margin. Signs are counted likewise. A percentage is null where the mean size is within the margin. Agreement between methods doesn't show that they're right.", "quantities": [{"quantity": "drift_lost", "methods_and_checks": ["Plane-wave PAW DFT in the DFT code gave the probabilities with which the face reflects each Bloch state at the Fermi level of a half-infinite crystal into each other one. Boltzmann's equation then gave what that costs a current along the face, with the crystal's own band velocities and one mean free path for all states. Nothing is fitted. Structures were relaxed in r²SCAN (with rVV10 under a sheet), in cells about 1 nm wide, but for steps and ordered layers. A learned potential first relaxed any defects and roughness, and annealed or melted any cover that was laid at random, which may have ordered. All methods share those structures. Faces and their endings were chosen by their geometry, and not by their energies. drift_lost is 0 for a face that keeps every electron's velocity along it, and 1 for a diffuse one, and it passes 1 where electrons are turned back. One minus it is the specularity that gives a thick film the same resistivity under Fuchs' boundary condition on this crystal's own Fermi surface. That isn't the one that the free-electron formula would fit, nor the share that keeps its wavevector. The added resistivity times the thickness is for one such face on a film that is much thicker than the mean free path, and doesn't depend on that path. Both are means over the current's directions in the face, unless one is named. A point defect's cross-section is the rise in drift_lost over the flat bare face's, times the area for each defect. The atoms are frozen. Left out are roughness on scales beyond the cell, any conduction by surface states or by a covering layer itself, collisions while an electron lingers at the face, and a thin film's own quantised bands. This method missed its lab check. The main method differed from 14 measured rises in resistivity of thin single-crystal films, of 6 elemental metals, by a factor of 1.8 on average (all too low), with a guessed roughness or cover and the other face diffuse. In the one magnet it was over fourfold too low. It differed from 12 measured effects of covering or roughening a face by a factor of 2.0 on average, and on differences between one metal's covers did hardly better than predicting none. Nearly all of those measurements are from one laboratory. No compound has a firm check. Earlier calculations of scattering at faces missed too. For adsorbates in eight small cells, a cutoff of 570 eV, a thicker slab and a denser self-consistent mesh each moved drift_lost by at most 1.5%, four times the summed k-points by at most 3% (but one bare face's by 7%), and a deeper and finer relaxation by at most 6%. Cells 1.5 times as wide moved it by at most 3% for four rough faces and by +13% for an oxidised one, and raised four lone adsorbates' cross-sections by 0 to 23%. A smearing of 0.2 eV can itself change a face's reflections. Quantum wave packets, in tight-binding models fitted to DFT, were run on wide unrelaxed films 4 to 10 nm thick, with a lifetime of 15 fs. Their rise over the bulk's resistivity was the following multiple of this model's for the same finite film: 1.07 to 1.4 for rough Cu(111) and Cu(100), 1.4 to 1.6 for rough Rh(111), 1.6 to 2.4 for rough Mo(100), 0.8 to 0.9 for flat Cu(111), 1.2 to 1.3 for flat Rh(111), and 1.6 to 1.9 for flat Mo(100). On flat Cu(100) they gave a rise of 2 to 4%, where this model gives under 0.5%."], "members": [{"member": "W(110)", "r²SCAN": 0.637, "PBEsol": 0.676, "LAK": 0.619, "PBEsol+SOC": 0.683}, {"member": "W(100)"}]}, {"quantity": "one face's added resistivity times the film's thickness, in µΩ cm nm", "methods_and_checks": ["Plane-wave PAW DFT in the DFT code gave the probabilities with which the face reflects each Bloch state at the Fermi level of a half-infinite crystal into each other one. Boltzmann's equation then gave what that costs a current along the face, with the crystal's own band velocities and one mean free path for all states. Nothing is fitted. Structures were relaxed in r²SCAN (with rVV10 under a sheet), in cells about 1 nm wide, but for steps and ordered layers. A learned potential first relaxed any defects and roughness, and annealed or melted any cover that was laid at random, which may have ordered. All methods share those structures. Faces and their endings were chosen by their geometry, and not by their energies. drift_lost is 0 for a face that keeps every electron's velocity along it, and 1 for a diffuse one, and it passes 1 where electrons are turned back. One minus it is the specularity that gives a thick film the same resistivity under Fuchs' boundary condition on this crystal's own Fermi surface. That isn't the one that the free-electron formula would fit, nor the share that keeps its wavevector. The added resistivity times the thickness is for one such face on a film that is much thicker than the mean free path, and doesn't depend on that path. Both are means over the current's directions in the face, unless one is named. A point defect's cross-section is the rise in drift_lost over the flat bare face's, times the area for each defect. The atoms are frozen. Left out are roughness on scales beyond the cell, any conduction by surface states or by a covering layer itself, collisions while an electron lingers at the face, and a thin film's own quantised bands. This method missed its lab check. The main method differed from 14 measured rises in resistivity of thin single-crystal films, of 6 elemental metals, by a factor of 1.8 on average (all too low), with a guessed roughness or cover and the other face diffuse. In the one magnet it was over fourfold too low. It differed from 12 measured effects of covering or roughening a face by a factor of 2.0 on average, and on differences between one metal's covers did hardly better than predicting none. Nearly all of those measurements are from one laboratory. No compound has a firm check. Earlier calculations of scattering at faces missed too. For adsorbates in eight small cells, a cutoff of 570 eV, a thicker slab and a denser self-consistent mesh each moved drift_lost by at most 1.5%, four times the summed k-points by at most 3% (but one bare face's by 7%), and a deeper and finer relaxation by at most 6%. Cells 1.5 times as wide moved it by at most 3% for four rough faces and by +13% for an oxidised one, and raised four lone adsorbates' cross-sections by 0 to 23%. A smearing of 0.2 eV can itself change a face's reflections. Quantum wave packets, in tight-binding models fitted to DFT, were run on wide unrelaxed films 4 to 10 nm thick, with a lifetime of 15 fs. Their rise over the bulk's resistivity was the following multiple of this model's for the same finite film: 1.07 to 1.4 for rough Cu(111) and Cu(100), 1.4 to 1.6 for rough Rh(111), 1.6 to 2.4 for rough Mo(100), 0.8 to 0.9 for flat Cu(111), 1.2 to 1.3 for flat Rh(111), and 1.6 to 1.9 for flat Mo(100). On flat Cu(100) they gave a rise of 2 to 4%, where this model gives under 0.5%."], "members": [{"member": "W(110)", "r²SCAN": 9.27, "PBEsol": 9.08, "LAK": 10.1, "PBEsol+SOC": 10.77}, {"member": "W(100)"}]}]}